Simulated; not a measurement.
{"formula": "KBa4Sb3O", "space_group": "I4/mcm", "property": "spin–orbit splittings at the band edges", "method": {"name": "r²SCAN with spin–orbit coupling", "program": "dft", "known_error": "In our tests on 11 semiconductors with no atom heavier than tellurium, r²SCAN's split-off energies were typically 5% under the measured ones (in Carrier and Wei, arXiv:cond-mat/0403409), while its gaps are usually too narrow, and its spin splittings have had only one test against measurement (Sakano et al., arXiv:1205.3005)."}, "notes": ["The bands, and so the gap, were made self-consistent with spin–orbit coupling, with no atom moved.", "The crystal has an inversion, which with time reversal keeps every level twofold, so no band's spins are split.", "Coordinates of k are in the reciprocal axes of the conventional cell.", "The remaining notes are on the crystal's structure and ground state.", "The gap in r²SCAN+rVV10 is typically 20 to 30% too narrow, by our tests."], "values": {"r²SCAN_gap_without_the_coupling_eV": 1.32, "r²SCAN_gap_with_the_coupling_eV": 1.28, "valence_top_at": "Γ", "conduction_bottom_at": "near k = (0.28, 0.27, 0.01)", "valence_spin_splitting_meV": 0, "valence_spin_splitting_coefficient_α_eV_Å": 0, "conduction_spin_splitting_meV": 0, "conduction_spin_splitting_coefficient_α_eV_Å": 0}, "structure": {"cell": {"a": 8.839, "c": 16.552}, "sites": [["K", "4c", 0, 0, 0], ["Ba", "16l", 0.159, 0.659, 0.1546], ["Sb", "4a", 0, 0, 0.25], ["Sb", "8h", 0.3843, 0.8843, 0], ["O", "4b", 0, 0.5, 0.25]], "relaxed_in": "r²SCAN+rVV10", "starting_structure": "a calculated one from the Materials Project"}, "ground_state": {"method": "r²SCAN+rVV10", "program": "dft", "energy_above_hull_meV_per_atom": 0, "magnetic_order": "none"}, "notes_on_the_results": {"notes": ["Without the coupling, neither edge is a threefold level that lies clear of the other bands, so no split-off energy is given."]}, "run_times": {"this_property": ["r²SCAN single point, 2 runs (18 atoms): 16 s (16 k-points) and 25 s (75 k-points) on 4 vCPUs (AMD EPYC).", "r²SCAN single point with band energies, 4 runs (18 atoms, 16 k-points): from 11 s (bands at 22 k-points) to 17 s (bands at 38 k-points) on 16 vCPUs (AMD EPYC), summing to 57 s.", "r²SCAN+SOC single point with band energies (18 atoms, 16 k-points, with a search for the band edges over many further k-points): 38 s on 16 vCPUs (AMD EPYC).", "Together these used 28 vCPU-minutes."]}}